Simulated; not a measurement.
{"formula": "Ca3Cu3Ga8", "space_group": "Immm", "property": "plasma frequency and Fermi velocity", "method": {"name": "r²SCAN", "program": "The DFT code and BoltzTraP2 26.3.1", "known_error": "In our tests on 28 metals, its plasma frequencies missed the measured ones by 13% in the median and were mostly too high, most of all in the magnets Fe and FeSn, at 1.7 and 2.6 times the measured."}, "notes": ["BoltzTraP2 interpolated the bands from 372 irreducible k-points. The sums over the Fermi surface are at 300 K, without spin–orbit coupling. The plasma frequency is Drude's, unscreened. All electrons are taken to have one mean free path λ, which isn't calculated. Correlations that make electrons heavier are left out."], "structure": {"cell": {"a": 4.216, "b": 9.665, "c": 12.228}, "sites": [["Ca", "2a", 0, 0, 0], ["Ca", "4i", 0, 0, 0.3061], ["Cu", "2d", 0.5, 0, 0.5], ["Cu", "4h", 0, 0.198, 0.5], ["Ga", "8l", 0, 0.2879, 0.1261], ["Ga", "8l", 0, 0.3629, 0.3396]], "relaxed_in": "r²SCAN", "starting_structure": "a calculated one from the Alexandria database"}, "values": {"plasma_frequency_eV": 4.27, "rms_fermi_velocity_1e5_m_per_s": 7.2, "resistivity_times_mean_free_path_1e-16_ohm_m2": 19.8, "lowest_plasma_frequency_eV": 3.9, "highest_plasma_frequency_eV": 4.52, "resistivity_times_mean_free_path_along_best_axis_1e-16_ohm_m2": 17.4, "resistivity_times_mean_free_path_along_worst_axis_1e-16_ohm_m2": 23.8}, "ground_state": {"method": "r²SCAN", "program": "dft", "energy_above_hull_meV_per_atom": 20, "magnetic_order": "none"}, "notes_on_the_results": {"notes": ["The plasma frequency is 4.52 eV along a, 4.37 along c and 3.90 along b, with a root mean square of 4.27. On their own k-mesh, these sums have 0.24 states per eV and atom at the Fermi level.", "The resistivity times λ is 17.4 × 10⁻¹⁶ Ω m² along a, 19.3 along c and 23.8 along b, with a harmonic mean of 19.8."]}, "run_times": {"this_property": ["r²SCAN single point with band energies, 5 runs (14 atoms, 192 k-points): from 11 s (bands at 60 k-points) to 29 s (bands at 320 k-points) on 16 vCPUs (AMD EPYC), summing to 1.8 min.", "BoltzTraP2, band interpolation and Boltzmann transport, 3 runs (14 atoms): from 4 s (6 bands, 60 irreducible k-points) to 6 s (7 bands, 372 irreducible k-points) on 4 vCPUs (Intel Xeon), summing to 15 s.", "Together these used 30 vCPU-minutes."]}}